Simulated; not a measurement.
{"formula": "CsAs2Se3", "space_group": "Pnma", "property": "point defect", "of": {"defect": "Se vacancy", "site": ["Se", "8d", 0.1151, 0.5117, 0.3372]}, "method": {"name": "r²SCAN+rVV10 supercell at one k-point, searched from several starting structures in PBEsol, corrected for its size, and set against HSE06's band edges", "program": "VASP 6.6.1, with our DFT code for the band edges and the permittivity, and pydefect 0.10.1 for the correction", "known_error": "Seven anion vacancies' levels were 0.6 eV from measured ones on average; formation energies were 0.5 eV off for Schottky and Frenkel pairs, nearly all in halides, and a like calculation of neutral oxygen vacancies was 0.8 eV off."}, "notes": ["Charges from +2 to −2 were calculated, in a supercell of 96 atoms whose images lie 14.9 Å apart. There, at one mean-value k-point, away from Γ, VASP relaxed 17 defect structures with PBEsol, and then, with r²SCAN+rVV10, the best at each charge that the defect held. A relaxation stops, often at its first step in the second functional, once it is predicted to gain under 4 meV more in the first or 8 meV in the second, and that gain is counted. One that runs out of steps may have up to 50 meV left. The size correction (after Kumagai and Oba) uses a static permittivity of 10.2 to 16.5 by axis. Of three sites it is on the one that is lowest at a charge of 0, by 0.09 and 0.13 eV in PBEsol. Its other charges were started only there, and on another site its levels may differ. Of the four sites that Se has, only three were calculated.", "The remaining notes are on the crystal's structure and ground state.", "The gap in r²SCAN+rVV10 is typically 20 to 30% too narrow, by our tests."], "caution": "Some of these results are doubtful; see the notes after them.", "values": {"host_band_gap_eV": 2.08, "stable_charges": [2, 1, 0, -2], "further_charges_may_be_stable": true, "transition_levels": [{"charges": "+2/+1", "above_valence_band_eV": 0.62, "below_conduction_band_eV": 1.45}, {"charges": "+1/0", "above_valence_band_eV": 0.8, "below_conduction_band_eV": 1.28}, {"charges": "0/-2", "above_valence_band_eV": 1.59, "below_conduction_band_eV": 0.49}], "formation_energy_with_fermi_level_at_valence_band_top_eV": {"+2": -0.3, "+1": 0.32, "0": 1.11, "-1": 2.71, "-2": 4.3}, "formation_energy_with_fermi_level_in_mid_gap_eV": 1.11, "growth_for_these_energies": {"favours_the_defect": "most", "chemical_potentials_from_elements_at_0_K_eV": {"Se": -0.33}, "in_equilibrium_with": ["elemental As", "solid CsAsSe₂ from the Materials Project"]}, "opposite_growth": {"chemical_potentials_from_elements_at_0_K_eV": {"Se": -0.04}, "in_equilibrium_with": ["solid As₂Se₃ from the Materials Project", "solid CsAsSe₃ from Alexandria"], "adds_to_formation_energy_eV": 0.3}, "unpaired_electrons": {"+2": 0, "+1": 1, "0": 0, "-2": 0}, "capture_of_a_carrier": {"charge_before": 1, "captures": "electron", "zero_phonon_line_eV": 1.28, "relaxation_energy_eV": 0.73, "mean_phonon_energy_meV": 9, "huang_rhys_factor": 76.8, "classical_barrier_to_nonradiative_capture_eV": 0.11, "emission_peak_if_radiative_eV": 0.55, "emission_width_at_300_K_eV": 0.46}}, "structure": {"cell": {"a": 14.734, "b": 7.474, "c": 13.357}, "sites": [["Cs", "4c", 0.0808, 0.25, 0.0964], ["Cs", "4c", 0.4061, 0.25, 0.0886], ["As", "4c", 0.2896, 0.25, 0.434], ["As", "4c", 0.4852, 0.25, 0.7785], ["As", "8d", 0.2439, 0.5812, 0.2275], ["Se", "4c", 0.0945, 0.25, 0.5936], ["Se", "4c", 0.3918, 0.25, 0.57], ["Se", "8d", 0.1151, 0.5117, 0.3372], ["Se", "8d", 0.1396, 0.0085, 0.8545]], "relaxed_in": "r²SCAN+rVV10", "starting_structure": "a calculated one from the Materials Project"}, "ground_state": {"method": "r²SCAN+rVV10", "program": "our DFT code", "energy_above_hull_meV_per_atom": 0, "magnetic_order": "none"}, "notes_on_the_results": {"notes": ["Aligned by the mean electrostatic potential, HSE06's valence-band top lies 0.19 eV below r²SCAN+rVV10's, and its conduction-band bottom 0.23 eV above r²SCAN+rVV10's, whose gap is 1.67 eV with the supercell's settings. Unless it is said below, a deep level stays put while those edges move, so its depth changes by that edge's shift.", "The level (0/−2) takes more than one electron at once, but there the charge −1 lies 0.00 eV higher, so near that a negative U isn't shown.", "At a charge of 0, one Se atom nearby moves 1.2 Å, to lie between two empty sites, and then has 2 As at 2.44 Å, and two As have formed a bond of 2.71 Å. At a charge of +1, with one unpaired electron and 59% of the atoms' spin on one As, its 2 nearest As (at first 2.45 Å away) move by up to 0.6 Å outwards and 0.3 Å inwards. At a charge of +2, its 2 nearest As (at first 2.45 Å away) move about 0.5 Å outwards, and one As and one Se have formed a bond of 2.68 Å. At a charge of −2, one As atom nearby moves 1.1 Å towards the site, and then has 2 Se at 2.41 to 2.69 Å and 1 As at 2.52 Å, and 4 atoms have between them formed 1 As–As bond of 2.52 Å and 1 As–Se bond of 2.84 Å.", "At a charge of +1 the defect can capture an electron from the conduction-band bottom, which frees 1.28 eV. The atoms then move, by 20.0 amu^½ Å in mass-weighted distance, and give 0.73 eV to phonons, so the emission peaks at 0.55 eV. Of that relaxation, 0.07 eV is the correction for the cell's size, mostly for the ions' polarisation beyond it. The motion and its forces are only those within the cell. By the forces that set off that motion, the phonons' mean energy is 9 meV, and so the Huang–Rhys factor is 77. That makes the band 0.20 eV wide at half its height in the cold, and 0.46 eV at 300 K. The two states' parabolas cross 0.11 eV up, which is the classical barrier to capture without light. Any error in HSE06's gap passes into these energies. Stiff modes rule the phonons' mean energy, so the Huang–Rhys factor is a lower bound. In our tests in GaN, this method's emission peaks were 0.15 to 0.9 eV too low.", "With the Fermi level less than 0.15 eV above the valence-band top its energy is below zero, so it would form until it had pushed the Fermi level back.", "The charge +1 is stable by only 0.09 eV, which is within this method's error, so it may not be stable at all. Only the nearest neighbours are listed, so longer bonds may be left out."]}, "run_times": {"this_property": ["Our DFT code, r²SCAN single point, 2 runs (48 atoms): 22 s (12 k-points) and 33 s (45 k-points) on 16 vCPUs (AMD EPYC).", "Our DFT code, r²SCAN single point with band energies, 3 runs (48 atoms): from 36 s (16 k-points, bands at 4 k-points) to 1.9 min (12 k-points, bands at 57 k-points) on 16 vCPUs (AMD EPYC), summing to 4.0 min.", "Our DFT code, HSE06 single point with band energies (48 atoms, 4 k-points, bands at 3 k-points): 1.9 h on 32 vCPUs (AMD EPYC).", "Our DFT code, r²SCAN DFPT Γ-point phonons, permittivity and Born charges with their ground state (48 atoms, 12 k-points, further k-points of its own for the field's response): 8.6 min on 16 vCPUs (AMD EPYC).", "pydefect, finite-size charge corrections, 17 runs: 2 to 4 s each on 4 vCPUs (Intel Xeon), summing to 36 s.", "Its runs, timed or not, include those on the perfect crystal, and any on an element, but not those behind its hull of competing phases."]}}